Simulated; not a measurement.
{"formula": "La2NiGe2", "space_group": "C2/m", "property": "relaxed structure and formation energy", "method": {"name": "r²SCAN", "program": "dft", "known_error": "On alloys and other crystals with few anions or none in our tests, it missed measured formation enthalpies by 0.05 eV per atom and volumes by 1.5% on average. Its competing phases and elements may have used any of our builds. Put on one zero, their energies agreed within 0.13 meV per atom in nine of ten, but about one magnetic run in fifty ended in another state."}, "notes": ["A learned potential took the relaxation's first steps, and DFT finished it. No distortion of lower symmetry was looked for, except any that an order of spins or orbitals brings, so the crystal may be unstable against one.", "The hull is built from a list of measured and predicted phases of these elements, in the same method. Most of those were relaxed by a learned potential and then loosely by DFT, which in a few left the potential's cell as it was.", "In our tests the cohesive energies of 22 transition metals missed by 0.4 eV per atom on average, and a compound carries its elements' errors in proportion.", "The states at the Fermi level are averaged over about 0.1 eV.", "A label such as La1 counts that element's sites, in the structure's order.", "The formation energy is relative to double hcp La, ferromagnetic fcc Ni and diamond Ge."], "caution": "Some of these results are doubtful; see the notes after them.", "values": {"formation_energy_eV_per_atom": -0.799, "energy_above_hull_meV_per_atom": 54, "cohesive_energy_eV_per_atom": 4.85, "band_gap_eV": 0.0, "states_at_fermi_level_per_eV_per_atom": 0.69, "unenhanced_sommerfeld_coefficient_mJ_per_K2_per_mol_of_atoms": 1.62, "density_g_per_cm3": 6.97, "volume_Å3_per_atom": 22.96, "magnetic_order": "ferromagnetic", "kind_of_order_is_decided_in_this_method": false, "net_moment_μB_per_formula_unit": 0.45, "dimensions_of_bonding": 3, "is_polar": false, "nearest_neighbours_Å": {"Ni–Ge": 2.42, "La–Ge": 3.07}, "neighbours": {"La1": "7 Ge at 3.12 to 3.52 Å, 4 Ni (2 at 3.18, 1 at 3.37 and 1 at 3.40 Å) and 4 La (1 at 3.42, 2 at 3.92 and 1 at 3.93 Å)", "La2": "6 Ge at 3.07 to 3.41 Å, 2 Ni at 3.19 Å and 6 La at 3.82 to 3.93 Å", "Ni": "4 Ge (2 at 2.42, 1 at 2.48 and 1 at 2.52 Å) and 6 La at 3.18 to 3.40 Å", "Ge1": "3 Ni (2 at 2.42 and 1 at 2.52 Å), 6 La at 3.07 to 3.52 Å and 2 Ge at 3.26 Å", "Ge2": "1 Ni at 2.48 Å, 1 Ge at 2.66 Å (Ni–Ge–Ge 116°) and 7 La at 3.12 to 3.41 Å"}, "shortest_distances_of_other_pairs_Å": {"Ni–Ni": 3.73}, "lowest_mixture_of_other_formulas": [{"formula": "La3Ni2Ge4", "space_group": "C2/m", "share_of_atoms": 0.36, "formation_energy_eV_per_atom": -0.847, "structure_is_from": "Alexandria"}, {"formula": "LaNiGe", "space_group": "I4_1md", "share_of_atoms": 0.36, "formation_energy_eV_per_atom": -0.765, "structure_is_by_analogy": true}, {"formula": "La4Ge3", "space_group": "I-43d", "share_of_atoms": 0.28, "formation_energy_eV_per_atom": -0.974, "structure_is_by_analogy": true}], "energy_above_that_mixture_meV_per_atom": 54}, "structure": {"cell": {"a": 11.44, "b": 4.278, "c": 10.601, "beta": 117.74}, "sites": [["La", "4i", -0.0071, 0, 0.1578], ["La", "4i", 0.192, 0, 0.6095], ["Ni", "4i", 0.288, 0, 0.1583], ["Ge", "4i", 0.3159, 0, 0.9357], ["Ge", "4i", 0.4959, 0, 0.6231]], "relaxed_in": "r²SCAN", "before_relaxation": {"source": "a guess, made by putting other elements into a structure that a learned potential had relaxed, and scaling its cell", "space_group": "C2/m", "cell": {"a": 11.204, "b": 4.339, "c": 10.692, "beta": 118.13}, "sites": [["La", "4i", 0.0009, 0, 0.1649], ["La", "4i", 0.1891, 0, 0.6098], ["Ni", "4i", 0.2859, 0, 0.1533], ["Ge", "4i", 0.3213, 0, 0.9377], ["Ge", "4i", 0.4927, 0, 0.6229]]}}, "notes_on_the_results": {"notes": ["Another structure of this formula, one from Alexandria in space group C2/m too but with its atoms arranged differently, lies 30 meV per atom below the crystal. That structure has a formation energy of −0.830 eV per atom and 23.4 Å³ per atom, and is listed with 10 atoms in its primitive cell. On its own mesh of k-points, that structure's gap is zero in r²SCAN.", "The magnetic order is undecided, since the lowest states are too close to rank with confidence. DFT often gives a metal weak moments that the real one lacks, so this one's may not be real."]}, "run_times": {"relaxation_and_ground_state": ["The learned potential PET-OMat, first guess at the structure, which DFT may not use (10 atoms): 9 s on 4 vCPUs (AMD EPYC).", "r²SCAN single point, 2 runs (10 atoms): 16 s (144 k-points, light settings) and 29 s (48 k-points, spin-polarised) on 4 vCPUs (AMD EPYC).", "r²SCAN single point, 10 runs: from 11 s (10 atoms, 144 k-points, spin-polarised, light settings) to 57 s (20 atoms, 80 k-points, spin-polarised, light settings) on 16 vCPUs, summing to 4.3 min.", "r²SCAN relaxation, 2 runs (10 atoms, 200 k-points): 19 s (7 steps) and 42 s (spin-polarised, 6 steps) on 16 vCPUs (AMD EPYC).", "r²SCAN single point with band energies (10 atoms, 432 k-points, bands at 276 k-points, spin-polarised): 68 s on 16 vCPUs (AMD EPYC).", "Together these used 1.8 vCPU-hours."]}}